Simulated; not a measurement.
{"formula": "LaYMgAg", "space_group": "F-43m", "property": "relaxed structure and formation energy", "method": {"name": "r²SCAN", "program": "dft", "known_error": "On alloys and other crystals with few anions or none in our tests, it missed measured formation enthalpies by 0.05 eV per atom and volumes by 1.5% on average. Its competing phases and elements may have used any of our builds. Put on one zero, their energies agreed within 0.13 meV per atom in nine of ten, but about one magnetic run in fifty ended in another state."}, "notes": ["A learned potential took the relaxation's first steps, and DFT finished it. No distortion of lower symmetry was looked for, except any that an order of spins or orbitals brings, so the crystal may be unstable against one.", "The hull is built from a list of measured and predicted phases of these elements, in the same method. Most of those were relaxed by a learned potential and then loosely by DFT, which in a few left the potential's cell as it was.", "In our tests the cohesive energies of 22 transition metals missed by 0.4 eV per atom on average, and a compound carries its elements' errors in proportion.", "The states at the Fermi level are averaged over about 0.1 eV.", "Our list of phases has no other structure of this formula, so none was compared."], "structure": {"cell": {"a": 7.628}, "sites": [["La", "4a", 0, 0, 0], ["Y", "4b", 0.5, 0.5, 0.5], ["Mg", "4c", 0.25, 0.25, 0.25], ["Ag", "4d", 0.75, 0.75, 0.75]], "relaxed_in": "r²SCAN", "before_relaxation": {"source": "a calculated one from the Alexandria database", "space_group": "F-43m", "cell": {"a": 7.629}, "sites": [["La", "4a", 0, 0, 0], ["Y", "4b", 0.5, 0.5, 0.5], ["Mg", "4c", 0.25, 0.25, 0.25], ["Ag", "4d", 0.75, 0.75, 0.75]]}}, "values": {"formation_energy_eV_per_atom": -0.13, "energy_above_hull_meV_per_atom": 94, "cohesive_energy_eV_per_atom": 3.29, "band_gap_eV": 0.0, "states_at_fermi_level_per_eV_per_atom": 1.03, "unenhanced_sommerfeld_coefficient_mJ_per_K2_per_mol_of_atoms": 2.42, "density_g_per_cm3": 5.39, "volume_Å3_per_atom": 27.74, "magnetic_order": "none", "dimensions_of_bonding": 3, "is_polar": false, "nearest_neighbours_Å": {"La–Ag": 3.3, "La–Mg": 3.3, "Y–Mg": 3.3}, "neighbours": {"La": "4 Mg at 3.30 Å, 4 Ag at 3.30 Å and 6 Y at 3.81 Å", "Y": "4 Mg at 3.30 Å, 4 Ag at 3.30 Å and 6 La at 3.81 Å", "Mg": "4 La at 3.30 Å and 4 Y at 3.30 Å", "Ag": "4 La at 3.30 Å and 4 Y at 3.30 Å"}, "shortest_distances_of_other_pairs_Å": {"Mg–Ag": 3.81}, "lowest_mixture_of_other_formulas": [{"formula": "YAg", "space_group": "Pm-3m", "share_of_atoms": 0.5, "formation_energy_eV_per_atom": -0.323, "structure_is_from": "the Materials Project"}, {"formula": "LaMg", "space_group": "Pm-3m", "share_of_atoms": 0.5, "formation_energy_eV_per_atom": -0.125, "structure_is_from": "the Materials Project"}], "energy_above_that_mixture_meV_per_atom": 94}, "notes_on_the_results": {"notes": ["The formation energy is relative to double hcp La, hcp Y (ferromagnetic in r²SCAN, unlike the real metal; the moments lower that metal by about 40 meV per Y atom), hcp Mg and fcc Ag.", "No lower state came from starting with parallel or opposed spins. The first, coarse run had moments, which died in the relaxation."]}, "run_times": {"relaxation_and_ground_state": ["The learned potential PET-MAD, first guess at the structure, which DFT may not use (4 atoms): 13 s on 4 vCPUs (Intel Xeon).", "r²SCAN single point, 9 runs: from 8 s (4 atoms, 432 k-points, light settings) to 62 s (8 atoms, 216 k-points, spin-polarised, light settings) on 4 vCPUs (Intel Xeon), summing to 3.1 min.", "r²SCAN relaxation, 3 runs (4 atoms, 4 steps): from 19 s (7×7×7 k-mesh, spin-polarised) to 37 s (2,000 k-points) on 4 vCPUs (Intel Xeon), summing to 77 s.", "r²SCAN single point with band energies (4 atoms, 432 k-points, bands at 72 k-points): 12 s on 4 vCPUs (Intel Xeon).", "Together these used 19 vCPU-minutes."]}}